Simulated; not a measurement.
{"formula": "K3Mg2US6", "space_group": "C2/m", "property": "relaxed structure and formation energy", "method": {"name": "r²SCAN", "program": "dft", "known_error": "On compounds of Pa to Cm in our tests, with or without rVV10, it missed over 50 measured formation enthalpies by 0.07 to 0.08 eV per atom and 147 volumes by 2.2% on average. Its competing phases and elements may have used any of our builds. Put on one zero, their energies agreed within 0.13 meV per atom in nine of ten, but about one magnetic run in fifty ended in another state."}, "notes": ["A learned potential took the relaxation's first steps, and DFT finished it. No distortion of lower symmetry was looked for, except any that an order of spins or orbitals brings, so the crystal may be unstable against one.", "The values with spin–orbit coupling rest on a further run, with no atom moved and the spins started along c. All the others leave it out. With Pa to Cm we haven't tested the coupling's effect on the formation energy against measurement, and it can differ much between functionals and between programs.", "The hull is built from a list of measured and predicted phases of these elements, in the same method. Most of those were relaxed by a learned potential and then loosely by DFT, which in a few left the potential's cell as it was.", "In our tests the cohesive energies of Th to Cm missed by up to 1 eV per atom.", "A label such as K1 counts that element's sites, in the structure's order.", "The formation energy is relative to bcc K, hcp Mg, α-U and orthorhombic S₈.", "Our list of phases has no other structure of this formula, so none was compared.", "A partly filled 5f shell has several states in r²SCAN, and a calculation can end in one that is up to 0.1 eV per atom above the lowest, with another gap and another ranking of the magnetic orders.", "The moments on uranium are the spins alone, without the orbital moment, which opposes the spin and is usually as large or larger. The real moments on uranium, and their order, may be quite different, or they may vanish.", "Uranium has no stable isotope, so this crystal is radioactive.", "With spin–orbit coupling a gap in r²SCAN is usually too narrow, so it needn't be nearer the real one than the gap without.", "r²SCAN can choose the wrong magnetic order, or give one to a crystal that really has none."], "caution": "Some of these results are doubtful; see the notes after them.", "structure": {"cell": {"a": 6.729, "b": 11.659, "c": 7.631, "beta": 107.04}, "sites": [["K", "2a", 0, 0, 0], ["K", "4g", 0, 0.3305, 0], ["Mg", "4h", 0, 0.1664, 0.5], ["U", "2d", 0, 0.5, 0.5], ["S", "4i", 0.2355, 0, 0.6963], ["S", "8j", 0.2304, 0.3349, 0.6954]], "relaxed_in": "r²SCAN", "before_relaxation": {"source": "a calculated one from the Alexandria database", "space_group": "C2/m", "cell": {"a": 6.758, "b": 11.712, "c": 7.675, "beta": 107.03}, "sites": [["K", "2a", 0, 0, 0], ["K", "4g", 0, 0.3307, 0], ["Mg", "4h", 0, 0.1665, 0.5], ["U", "2d", 0, 0.5, 0.5], ["S", "4i", 0.236, 0, 0.6954], ["S", "8j", 0.2297, 0.3353, 0.6946]]}}, "values": {"formation_energy_eV_per_atom": -1.655, "energy_above_hull_meV_per_atom": 4, "cohesive_energy_eV_per_atom": 4.09, "band_gap_eV": 1.54, "gap_is_direct": true, "least_direct_gap_eV": 1.54, "density_g_per_cm3": 3.46, "volume_Å3_per_atom": 23.85, "magnetic_order": "ferromagnetic", "kind_of_order_is_decided_in_this_method": false, "net_moment_μB_per_formula_unit": 1.0, "formation_energy_with_spin_orbit_eV_per_atom": -1.664, "band_gap_with_spin_orbit_eV": 1.3, "dimensions_of_bonding": 3, "is_polar": false, "nearest_neighbours_Å": {"U–S": 2.64, "Mg–S": 2.66, "K–S": 3.15}, "neighbours": {"K1": "6 S (4 at 3.15 and 2 at 3.17 Å) [KS₆ octahedron, angles 75 to 105°]", "K2": "6 S (4 at 3.15 and 2 at 3.17 Å) [KS₆ octahedron, angles 75 to 105°]", "Mg": "6 S (2 at 2.66 and 4 at 2.67 Å) [MgS₆ octahedron, angles 85 to 94°]", "U": "6 S at 2.64 Å [US₆ octahedron, angles 86 to 94°]", "S1": "1 U at 2.64 Å, 2 Mg at 2.67 Å and 3 K at 3.17 Å", "S2": "1 U at 2.64 Å, 2 Mg at 2.66 and 2.67 Å and 3 K at 3.15 Å"}, "shortest_distances_of_other_pairs_Å": {"K–K": 3.85, "Mg–Mg": 3.88, "Mg–U": 3.88}, "lowest_mixture_of_other_formulas": [{"formula": "K3US4", "space_group": "P2/c", "share_of_atoms": 0.667, "formation_energy_eV_per_atom": -1.65, "structure_is_from": "Alexandria"}, {"formula": "MgS", "space_group": "Fm-3m", "share_of_atoms": 0.333, "formation_energy_eV_per_atom": -1.677, "structure_is_from": "the Materials Project"}], "energy_above_that_mixture_meV_per_atom": 4}, "notes_on_the_results": {"notes": ["Another state ties with parallel spins, which are shown by convention.", "The lowest orders that were compared lie within 1 meV per magnetic atom of each other, so in this method the crystal would order only below about 10 K, if at all, unless other pairs of spins couple more strongly.", "Through its 6 S, Mg shares edges with 3 Mg and 3 U. Through its 6 S, U shares edges with 6 Mg. That count leaves out K.", "The magnetic order is undecided, since the lowest states are too close to rank with confidence.", "The band gap is direct, at the zone-boundary point k = (0, 0, 0.5). Both edges of the gap belong to the majority spin. The valence bands are as high at the zone-boundary point k = (0, 1, 0), to within 0.01 eV. r²SCAN puts the filled 5f levels of uranium too high and the empty ones too low, so the real gap may be much wider than r²SCAN's. Here k is in the reciprocal axes of the conventional cell."]}, "run_times": {"relaxation_and_ground_state": ["The learned potential PET-OMat, first guess at the structure, which DFT may not use (12 atoms): 12 s on 4 vCPUs (Intel Xeon).", "r²SCAN single point, 6 runs (12 atoms): from 12 s (40 k-points, light settings) to 25 s (40 k-points, spin-polarised) on 4 vCPUs (Intel Xeon), summing to 1.8 min.", "r²SCAN single point, 7 runs (spin-polarised): from 7 s (24 atoms, 18 k-points, light settings) to 29 s (24 atoms, 90 k-points) on 16 vCPUs (Intel Xeon), summing to 97 s.", "r²SCAN relaxation (12 atoms, 40 k-points, spin-polarised, 5 steps): 37 s on 16 vCPUs (Intel Xeon).", "r²SCAN single point with band energies, 2 runs (12 atoms, 180 k-points, spin-polarised): 16 s (bands at 77 k-points) and 20 s (bands at 51 k-points) on 16 vCPUs (Intel Xeon).", "r²SCAN single point with band energies (12 atoms, 3×3×3 k-mesh, bands at 18 k-points, spin-polarised): 20 s on 4 vCPUs (Intel Xeon).", "r²SCAN+SOC single point with band energies, 2 runs (12 atoms, 3×3×3 k-mesh): 14 s (bands at 18 k-points) and 19 s (with a search for the band edges over many further k-points) on 16 vCPUs (Intel Xeon).", "Together these used 63 vCPU-minutes."]}}